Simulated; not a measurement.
{"formula": "K3CuF7", "space_group": "P4/mbm", "property": "band gap", "method": {"name": "HSE06, without phonons or spin–orbit coupling", "program": "dft", "known_error": "In our tests on 44 magnetic insulators of 3d metals, HSE06 missed the measured gap, mostly an edge of absorption, by 0.7 eV on average, and was usually too wide."}, "notes": ["HSE06 can hold up moments and open a false gap in a compound of more than divalent copper that is really a metal.", "The remaining notes are on the crystal's structure and ground state.", "Without a U, r²SCAN can turn an insulating oxide or halide with moments into a metal.", "r²SCAN can give a metal moments that are too large, or that the real one lacks, and can choose the wrong order."], "caution": "The crystal's structure or ground state is in some doubt; see the notes after the results.", "values": {"band_gap_eV": 0.65, "gap_type": "direct", "valence_top_at": "Γ", "conduction_bottom_at": "Γ", "least_direct_gap_eV": 0.65, "sizes_of_the_largest_moments_within_atomic_spheres_μB": {"Cu": 0.56, "F": 0.13}}, "structure": {"cell": {"a": 7.608, "c": 5.705}, "sites": [["K", "2a", 0, 0, 0], ["K", "4h", 0.1816, 0.6816, 0.5], ["Cu", "2d", 0, 0.5, 0], ["F", "2b", 0, 0, 0.5], ["F", "4g", 0.164, 0.664, 0], ["F", "8k", 0.3803, 0.8803, 0.2341]], "relaxed_in": "r²SCAN", "starting_structure": "a calculated one from the Alexandria database"}, "ground_state": {"method": "r²SCAN", "program": "dft", "energy_above_hull_meV_per_atom": 17, "band_gap_eV": 0.0, "magnetic_order": "ferrimagnetic", "kind_of_order_is_decided_in_this_method": false}, "notes_on_the_results": {"notes": ["Both edges belong to the minority spin.", "The structure was relaxed as a metal's, since r²SCAN leaves it no gap.", "The remaining notes are on the crystal's structure and ground state.", "The magnetic order is undecided, since the lowest states are too close to rank with confidence.", "The ground state's Fermi level lies about 0.1 eV below a gap of about 0.7 eV, with 2 holes between them for every 22 atoms."]}, "run_times": {"this_property": ["HSE06 single point with band energies, 2 runs (22 atoms, 54 k-points, spin-polarised): 51 s (bands at 4 k-points) and 93 s (bands at 6 k-points) on 16 vCPUs.", "HSE06 single point with band energies (22 atoms, 54 k-points, bands at 6 k-points, spin-polarised): 54 s on 32 vCPUs (Intel Xeon).", "PBEsol+U single point, 6 runs (22 atoms, 8 k-points, spin-polarised): 13 to 47 s each on 4 vCPUs, summing to 3.2 min.", "PBEsol+U search for the lowest filling of the orbitals (22 atoms, 8 k-points, spin-polarised, light settings): 3.3 min on 4 vCPUs (Intel Xeon).", "Together these used 93 vCPU-minutes."]}}